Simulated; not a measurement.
{"material": "amorphous Ti₀.₆Y₀.₄O₁.₈ on monolayer WS₂", "family": "amorphous insulators on monolayer channels", "design": {"channel": "WS2", "host": "Ti", "guest": "Y", "share": 0.4, "nitrogen": 0}, "what": "one periodic stack of amorphous Ti₀.₆Y₀.₄O₁.₈ and monolayer WS₂, with two interfaces", "formula": "Ti24W12Y16H8O76S24", "method": "A stack is periodic, with one perfect trigonal prismatic sheet of 12 formula units between the two faces of a film of the insulator. The film was melted and quenched alone by the learned potential PET-MAD, with every mass set to 25 u, and four hydrogens on each face, which extra anions balance (two H₂O in an oxide). Restraints kept it within 21 Å, the anions apart, and each hydrogen on an anion near its face. That potential, with D3's dispersion, laid the sheet on the film and set the stack's height. Then r²SCAN+rVV10 relaxed its atoms for up to about eight steps at Γ, and r²SCAN at one other k-point lined up the sheet and the film's middle by the potentials at their atoms. The insulator's edges are medians over 6 cells of the glass alone, which PET-MAD quenched and r²SCAN relaxed. They are from PBE0 with 1/ε∞ of exact exchange, in one snapshot of PET-MAD's zero-point and 300 K vibrations. The sheet is cut from the 2H crystal, as r²SCAN+rVV10 relaxes that. Its edges are the free sheet's in HSE06, each moved as spin–orbit coupling moves r²SCAN's. The code is our DFT code, but for the crystal, the spin–orbit shifts and the glass's ε∞, which are VASP's.", "check_against_measurements": {"summary": "This method failed its check, against 20 barriers for holes by photoemission on MoS₂ and WS₂ of one or more layers. A change of insulator was 1.31 eV off (root mean square), where 0.5 was allowed and predicting no change gives 1.28. The values were 1.0 eV off, and the worst, one each of TiO₂ and ZnO, 2.5 eV. Three changes of channel on silica were 0.95 eV off, against 0.57. Six conduction edges by internal photoemission were from 0.4 eV too low to 1.4 eV too high. These figures are from before hydrogen was tethered to the anions in the melt. The channel's gap, which the barrier for electrons subtracts, is unchecked, as are the density, the permittivity and the bonds.", "properties": {}}, "caveats": ["The barriers rest on the dipoles of the film's faces, which the potential and the assumed amount of hydrogen set, and the standard errors leave that out. The potential feels no long-range field, and nothing keeps a film unpolarised. So a stack's barriers are for the film's middle, between faces whose own can differ by 2 eV. An insulator that is grown on a sheet may meet it quite differently, and its screening of the sheet's gap isn't included.", "A stack has a gap if r²SCAN gives it over 0.3 eV at its one k-point. The others are averaged in, and the mean is unsound if they are the majority.", "By our own rule, a cell is partly crystallised if its cations' strongest Bragg peak is over half a perfect crystal's. Glassy ones have 0.15 to 0.4 of it, and some lie between.", "The hybrid's gaps of these glasses can miss those of real films by about 2 eV either way. Silica's is 9.9 eV against a measured 8.9 (Afanas'ev and Stesmans, 2000).", "The quick quench leaves defects in some films, such as molecules of water, or silicon with under four anions."], "this_stack": {"electron_barrier_ev": 0.823, "hole_barrier_ev": 2.174, "r2scan_gap_at_one_k_point_ev": 2.252}, "mean_of_all_stacks": {"electron_barrier_ev": 1.082, "hole_barrier_ev": 1.915, "percent_with_a_gap": 100.0}, "partly_crystallised": false, "strongest_bragg_peak_of_the_cations": 0.215, "closest_pair_across_without_hydrogen": {"atoms": "S–O", "angstrom": 3.04}, "hydrogens_on_no_anion": 0, "oxygens_with_two_or_more_hydrogens": 0, "quench_ps": 14.7, "structure_from_learned_potential": {"lattice_angstrom": [[10.97, 0.0, 0.0], [-5.485, 9.5, 0.0], [0.0, 0.0, 24.281]], "sites_fractional": [["W", 0.1751, 0.645, 0.0582], ["S", 0.8421, 0.3122, 0.9934], ["S", 0.8419, 0.311, 0.1206], ["W", 0.3422, 0.9787, 0.0585], ["S", 0.0091, 0.6456, 0.994], ["S", 0.0082, 0.644, 0.1226], ["W", 0.1753, 0.1449, 0.0581], ["S", 0.8441, 0.8118, 0.9954], ["S", 0.8416, 0.811, 0.1228], ["W", 0.341, 0.4777, 0.0584], ["S", 0.0078, 0.1437, 0.9936], ["S", 0.0088, 0.1458, 0.1225], ["W", 0.5088, 0.8111, 0.0586], ["S", 0.1759, 0.4795, 0.9936], ["S", 0.1744, 0.4786, 0.1225], ["W", 0.5084, 0.3116, 0.0574], ["S", 0.1759, 0.9781, 0.994], ["S", 0.1761, 0.9792, 0.1229], ["W", 0.6747, 0.644, 0.0584], ["S", 0.3415, 0.3119, 0.9936], ["S", 0.3428, 0.3117, 0.1224], ["W", 0.8427, 0.9785, 0.0587], ["S", 0.5076, 0.6444, 0.9944], ["S", 0.5086, 0.6446, 0.1228], ["W", 0.6749, 0.1442, 0.0573], ["S", 0.3432, 0.8122, 0.9945], ["S", 0.3421, 0.8118, 0.1228], ["W", 0.8418, 0.479, 0.0576], ["S", 0.5079, 0.1441, 0.9935], ["S", 0.5105, 0.1466, 0.122], ["W", 0.0102, 0.8117, 0.0588], ["S", 0.6751, 0.4787, 0.9932], ["S", 0.6749, 0.4777, 0.1218], ["W", 0.0095, 0.3117, 0.0576], ["S", 0.6756, 0.9761, 0.994], ["S", 0.6756, 0.9794, 0.1224], ["Ti", 0.0211, 0.4123, 0.6477], ["O", 0.1911, 0.5357, 0.6236], ["O", 0.8031, 0.5541, 0.6339], ["Ti", 0.549, 0.3992, 0.4812], ["Ti", 0.0507, 0.1102, 0.44], ["Y", 0.8163, 0.992, 0.5463], ["Ti", 0.2217, 0.7207, 0.4904], ["O", 0.5992, 0.7677, 0.5567], ["Y", 0.8162, 0.51, 0.7265], ["Y", 0.7008, 0.9607, 0.8504], ["O", 0.4212, 0.7204, 0.7046], ["Ti", 0.8378, 0.7325, 0.6432], ["O", 0.2157, 0.1285, 0.4142], ["O", 0.496, 0.277, 0.8791], ["O", 0.6785, 0.0859, 0.5496], ["O", 0.5704, 0.2035, 0.6127], ["Y", 0.3674, 0.5852, 0.5623], ["O", 0.8778, 0.2454, 0.2548], ["Y", 0.3998, 0.6875, 0.7971], ["O", 0.149, 0.1411, 0.6467], ["O", 0.1497, 0.6256, 0.319], ["O", 0.396, 0.4169, 0.6104], ["O", 0.8858, 0.3786, 0.5914], ["O", 0.8579, 0.9249, 0.6327], ["Ti", 0.1361, 0.7538, 0.8243], ["O", 0.6218, 0.4579, 0.5559], ["O", 0.6958, 0.3309, 0.4816], ["Ti", 0.345, 0.7187, 0.3554], ["O", 0.6764, 0.4841, 0.8005], ["Y", 0.0685, 0.8712, 0.5415], ["O", 0.5206, 0.8412, 0.3955], ["O", 0.9574, 0.6653, 0.803], ["Y", 0.9136, 0.1881, 0.3372], ["O", 0.2532, 0.0321, 0.5857], ["O", 0.7805, 0.2956, 0.6972], ["O", 0.2453, 0.7623, 0.7689], ["Ti", 0.019, 0.561, 0.3833], ["O", 0.3302, 0.9644, 0.6773], ["O", 0.4763, 0.8705, 0.8532], ["O", 0.69, 0.7676, 0.8854], ["O", 0.1175, 0.3041, 0.4191], ["O", 0.7318, 0.5783, 0.4616], ["O", 0.9179, 0.1802, 0.6161], ["O", 0.5775, 0.3825, 0.6949], ["O", 0.6529, 0.0419, 0.6657], ["Ti", 0.3555, 0.0715, 0.4364], ["Ti", 0.7649, 0.35, 0.2898], ["Y", 0.4398, 0.0209, 0.5544], ["O", 0.0226, 0.5416, 0.694], ["O", 0.1764, 0.6718, 0.8824], ["Y", 0.2394, 0.7242, 0.6798], ["Y", 0.5233, 0.1583, 0.705], ["Ti", 0.0694, 0.3731, 0.4816], ["O", 0.6851, 0.703, 0.3634], ["O", 0.9115, 0.6354, 0.3807], ["O", 0.359, 0.5663, 0.3499], ["O", 0.154, 0.3428, 0.5396], ["Ti", 0.6689, 0.6926, 0.5081], ["Y", 0.3148, 0.3616, 0.3704], ["O", 0.2106, 0.7088, 0.4108], ["O", 0.6335, 0.6528, 0.6448], ["Ti", 0.7092, 0.177, 0.4669], ["O", 0.5191, 0.3972, 0.4045], ["Ti", 0.7302, 0.1923, 0.6145], ["O", 0.1058, 0.9861, 0.732], ["O", 0.2389, 0.5633, 0.4887], ["O", 0.1739, 0.2216, 0.8085], ["O", 0.7387, 0.8531, 0.4655], ["O", 0.2077, 0.9469, 0.8418], ["O", 0.9121, 0.3941, 0.342], ["O", 0.6713, 0.1298, 0.8879], ["O", 0.6364, 0.7958, 0.7819], ["O", 0.62, 0.1645, 0.2898], ["O", 0.8374, 0.7446, 0.5524], ["Y", 0.6446, 0.8358, 0.6929], ["O", 0.3447, 0.7903, 0.5514], ["Ti", 0.5761, 0.4673, 0.6307], ["O", 0.4005, 0.2196, 0.4983], ["O", 0.6898, 0.447, 0.3218], ["O", 0.7174, 0.9762, 0.3244], ["Ti", 0.4956, 0.3573, 0.8178], ["Y", 0.7817, 0.7206, 0.811], ["O", 0.4829, 0.53, 0.4943], ["Ti", 0.1789, 0.9847, 0.6628], ["Ti", 0.7128, 0.5594, 0.3812], ["O", 0.0365, 0.2915, 0.7065], ["O", 0.9784, 0.4665, 0.4537], ["Y", 0.4619, 0.0672, 0.8488], ["Ti", 0.9719, 0.1008, 0.6682], ["O", 0.1863, 0.4884, 0.7977], ["Y", 0.8397, 0.5128, 0.536], ["O", 0.4161, 0.0487, 0.3731], ["O", 0.9166, 0.0161, 0.3917], ["O", 0.2435, 0.9176, 0.4805], ["O", 0.8974, 0.2373, 0.8055], ["Ti", 0.5562, 0.0158, 0.3362], ["Y", 0.255, 0.2302, 0.5651], ["Ti", 0.7902, 0.1636, 0.7422], ["O", 0.8199, 0.4535, 0.2267], ["O", 0.0398, 0.046, 0.5122], ["O", 0.8274, 0.7257, 0.7175], ["Ti", 0.1147, 0.0318, 0.8046], ["O", 0.5134, 0.0637, 0.4706], ["O", 0.426, 0.4885, 0.8259], ["O", 0.1415, 0.2542, 0.3094], ["O", 0.7175, 0.1447, 0.3959], ["O", 0.9408, 0.9469, 0.8293], ["O", 0.0486, 0.8147, 0.6353], ["O", 0.8471, 0.032, 0.7292], ["O", 0.0607, 0.6745, 0.5263], ["Ti", 0.6999, 0.8675, 0.3858], ["O", 0.4238, 0.8565, 0.3021], ["Ti", 0.0848, 0.3154, 0.7826], ["O", 0.4269, 0.1862, 0.7795], ["O", 0.6205, 0.0851, 0.7744], ["O", 0.8975, 0.1856, 0.4842], ["H", 0.1248, 0.5709, 0.2858], ["H", 0.1481, 0.2624, 0.2699], ["H", 0.8686, 0.4212, 0.203], ["H", 0.8144, 0.1696, 0.2312], ["H", 0.7163, 0.7577, 0.9222], ["H", 0.3296, 0.4333, 0.8386], ["H", 0.7416, 0.228, 0.8882], ["H", 0.2625, 0.7293, 0.9026]]}, "structure_after_r2scan": {"lattice_angstrom": [[10.97, 0.0, 0.0], [-5.485, 9.5, 0.0], [0.0, 0.0, 24.281]], "sites_fractional": [["W", 0.1695, 0.6178, 0.0585], ["S", 0.8363, 0.2853, 0.994], ["S", 0.8359, 0.2841, 0.1222], ["W", 0.3363, 0.9514, 0.0592], ["S", 0.0028, 0.6181, 0.9941], ["S", 0.0036, 0.618, 0.1232], ["W", 0.1694, 0.1177, 0.0587], ["S", 0.8379, 0.7846, 0.995], ["S", 0.8364, 0.7843, 0.1236], ["W", 0.3355, 0.4507, 0.0589], ["S", 0.0028, 0.1175, 0.9938], ["S", 0.0031, 0.1185, 0.1233], ["W", 0.5034, 0.7845, 0.0593], ["S", 0.1699, 0.4516, 0.9937], ["S", 0.1687, 0.4509, 0.1234], ["W", 0.5025, 0.2846, 0.0582], ["S", 0.1699, 0.951, 0.9941], ["S", 0.1698, 0.9517, 0.1237], ["W", 0.6692, 0.6172, 0.059], ["S", 0.3354, 0.2845, 0.9939], ["S", 0.3362, 0.2841, 0.1233], ["W", 0.8365, 0.9515, 0.0589], ["S", 0.5016, 0.617, 0.9947], ["S", 0.5026, 0.6172, 0.1238], ["W", 0.6687, 0.1174, 0.0581], ["S", 0.3377, 0.7851, 0.9949], ["S", 0.336, 0.7842, 0.1237], ["W", 0.8359, 0.4521, 0.0585], ["S", 0.5012, 0.1169, 0.994], ["S", 0.5035, 0.1187, 0.1233], ["W", 0.0039, 0.7845, 0.0591], ["S", 0.6693, 0.4517, 0.9936], ["S", 0.6685, 0.4505, 0.1231], ["W", 0.0033, 0.2847, 0.0583], ["S", 0.6695, 0.9505, 0.9942], ["S", 0.67, 0.9522, 0.1235], ["Ti", 0.0228, 0.4127, 0.6482], ["O", 0.1898, 0.5369, 0.6224], ["O", 0.8072, 0.5628, 0.6334], ["Ti", 0.5578, 0.4111, 0.48], ["Ti", 0.0561, 0.1247, 0.4419], ["Y", 0.822, 0.0009, 0.5478], ["Ti", 0.2255, 0.7299, 0.492], ["O", 0.6041, 0.7786, 0.5584], ["Y", 0.8184, 0.515, 0.7262], ["Y", 0.6901, 0.9572, 0.8475], ["O", 0.4166, 0.7273, 0.6989], ["Ti", 0.8409, 0.7411, 0.6445], ["O", 0.2235, 0.1447, 0.4161], ["O", 0.4887, 0.2736, 0.8772], ["O", 0.686, 0.0975, 0.5482], ["O", 0.5744, 0.2162, 0.6111], ["Y", 0.3726, 0.5945, 0.5636], ["O", 0.8846, 0.2569, 0.2565], ["Y", 0.3944, 0.6871, 0.7907], ["O", 0.1513, 0.1531, 0.6411], ["O", 0.1563, 0.6394, 0.3194], ["O", 0.4006, 0.4266, 0.6107], ["O", 0.8907, 0.3854, 0.5911], ["O", 0.8612, 0.933, 0.634], ["Ti", 0.1305, 0.7565, 0.8215], ["O", 0.6259, 0.4701, 0.555], ["O", 0.7013, 0.3414, 0.4817], ["Ti", 0.3507, 0.7303, 0.3566], ["O", 0.6742, 0.4826, 0.7996], ["Y", 0.0723, 0.8808, 0.5415], ["O", 0.5264, 0.8527, 0.3968], ["O", 0.9502, 0.6668, 0.8025], ["Y", 0.9219, 0.2012, 0.3386], ["O", 0.2591, 0.0402, 0.5861], ["O", 0.7813, 0.2991, 0.6964], ["O", 0.2343, 0.7563, 0.7653], ["Ti", 0.0258, 0.5749, 0.3836], ["O", 0.3247, 0.9741, 0.6814], ["O", 0.4636, 0.8653, 0.8482], ["O", 0.6836, 0.7702, 0.8846], ["O", 0.1204, 0.3167, 0.4173], ["O", 0.7375, 0.5892, 0.4618], ["O", 0.9181, 0.1871, 0.6212], ["O", 0.5823, 0.3905, 0.6941], ["O", 0.6444, 0.0449, 0.6616], ["Ti", 0.3595, 0.0817, 0.4366], ["Ti", 0.7727, 0.3624, 0.2904], ["Y", 0.446, 0.0311, 0.5539], ["O", 0.0233, 0.5442, 0.6933], ["O", 0.1762, 0.6949, 0.8842], ["Y", 0.2329, 0.7315, 0.675], ["Y", 0.5257, 0.1651, 0.7034], ["Ti", 0.0748, 0.3845, 0.4809], ["O", 0.6911, 0.7169, 0.3639], ["O", 0.9205, 0.6528, 0.3826], ["O", 0.3641, 0.5775, 0.3517], ["O", 0.1639, 0.3507, 0.5366], ["Ti", 0.672, 0.702, 0.5091], ["Y", 0.3185, 0.3708, 0.3693], ["O", 0.2172, 0.7207, 0.4119], ["O", 0.6374, 0.6608, 0.6457], ["Ti", 0.7137, 0.186, 0.468], ["O", 0.5255, 0.4135, 0.4041], ["Ti", 0.7327, 0.2007, 0.6143], ["O", 0.0865, 0.0117, 0.7258], ["O", 0.2444, 0.5746, 0.4899], ["O", 0.1673, 0.2222, 0.8129], ["O", 0.743, 0.8649, 0.467], ["O", 0.2, 0.9517, 0.8329], ["O", 0.9176, 0.4061, 0.3433], ["O", 0.6579, 0.1218, 0.8871], ["O", 0.6297, 0.7943, 0.7782], ["O", 0.6278, 0.1778, 0.2914], ["O", 0.8417, 0.7555, 0.553], ["Y", 0.6411, 0.8443, 0.6897], ["O", 0.3452, 0.7993, 0.5545], ["Ti", 0.5808, 0.476, 0.6304], ["O", 0.4111, 0.2293, 0.4976], ["O", 0.6988, 0.462, 0.3221], ["O", 0.7256, 0.9894, 0.3255], ["Ti", 0.4925, 0.358, 0.8164], ["Y", 0.7699, 0.7164, 0.811], ["O", 0.4884, 0.5418, 0.495], ["Ti", 0.1802, 0.9978, 0.6614], ["Ti", 0.7211, 0.5743, 0.3812], ["O", 0.0423, 0.2962, 0.7104], ["O", 0.9859, 0.4799, 0.4531], ["Y", 0.4537, 0.0663, 0.8448], ["Ti", 0.9788, 0.1059, 0.6721], ["O", 0.1827, 0.4923, 0.8041], ["Y", 0.8434, 0.5216, 0.538], ["O", 0.4221, 0.0583, 0.374], ["O", 0.924, 0.0279, 0.3933], ["O", 0.2498, 0.9279, 0.4815], ["O", 0.8931, 0.2415, 0.8074], ["Ti", 0.5642, 0.0267, 0.3369], ["Y", 0.266, 0.2415, 0.5631], ["Ti", 0.7912, 0.1707, 0.7438], ["O", 0.8308, 0.4629, 0.2264], ["O", 0.0437, 0.0555, 0.5132], ["O", 0.8315, 0.7301, 0.7184], ["Ti", 0.0998, 0.0334, 0.8017], ["O", 0.5192, 0.0728, 0.4705], ["O", 0.428, 0.4949, 0.8227], ["O", 0.147, 0.2645, 0.3086], ["O", 0.7239, 0.1526, 0.3969], ["O", 0.9268, 0.9471, 0.8263], ["O", 0.0532, 0.8236, 0.6358], ["O", 0.8384, 0.0354, 0.7293], ["O", 0.0639, 0.6835, 0.5275], ["Ti", 0.7063, 0.8809, 0.3877], ["O", 0.4319, 0.8679, 0.303], ["Ti", 0.0823, 0.32, 0.7871], ["O", 0.4263, 0.1915, 0.7766], ["O", 0.617, 0.0871, 0.7729], ["O", 0.907, 0.1977, 0.4848], ["H", 0.1311, 0.585, 0.286], ["H", 0.1514, 0.2651, 0.269], ["H", 0.8796, 0.426, 0.2052], ["H", 0.8199, 0.1803, 0.2334], ["H", 0.6715, 0.7356, 0.9217], ["H", 0.3392, 0.4471, 0.8423], ["H", 0.7286, 0.2196, 0.8902], ["H", 0.2772, 0.7428, 0.891]]}, "definitions": "The barrier for holes is the channel's valence edge less the insulator's, and that for electrons is the insulator's conduction edge less the channel's. By our own rule, the glass's valence edge passes over one filled level for every 20 anions, which in oxides usually puts it 0.2 to 0.7 eV under the highest, and with nitrogen can put it further. Its conduction edge passes over up to as many empty levels that are spread over fewer than ten atoms.", "run_times": ["r²SCAN and HSE06 on the channel in our DFT code, 2 runs (3 to 12 atoms): 22 to 28 s each on 16 vCPUs (AMD EPYC, Intel Xeon).", "melt, quench and vibrations of the glass with PET-MAD, 6 runs (98 atoms): 1,936 to 2,183 s each on 4 vCPUs (AMD EPYC).", "r²SCAN relaxation of the glass in our DFT code, 6 runs (98 atoms): 217 to 572 s each on 16 vCPUs (AMD EPYC, Intel Xeon).", "levels of the glass in our DFT code, once with HSE06 and twice with dielectric-dependent PBE0, 6 runs (98 atoms): 278 to 451 s each on 16 vCPUs (AMD EPYC).", "melt and quench of the film with PET-MAD, 16 runs (124 atoms): 1,839 to 3,782 s each on 4 vCPUs (AMD EPYC).", "relaxation of the sheet on the film with PET-MAD and D3, 16 runs (160 atoms): 332 to 733 s each on 4 vCPUs (AMD EPYC, Intel Xeon).", "r²SCAN+rVV10 relaxation of the stack in our DFT code, 16 runs (160 atoms): 65 to 120 s each on 16 vCPUs (AMD EPYC, Intel Xeon)."]}